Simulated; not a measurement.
{"formula": "Th3AsN3", "space_group": "R-3", "property": "effective masses", "method": {"name": "r²SCAN without spin–orbit coupling or phonons, as the bare bands' conductivity masses, averaged over each edge's carriers at 300 K", "program": "The DFT code and BoltzTraP2 26.3.1", "known_error": "We have no test on the bands of thorium, whose masses depend strongly on the functional."}, "notes": ["A carrier's mass is the harmonic mean over directions.", "The distance to the next band is the least at one k-point, among the states within 0.1 eV of the edge.", "In reality an actinide's 5f bands are much changed by spin–orbit coupling and by correlation, which are left out, so the figures for any edge that is made of them are only a rough guide.", "Coordinates of k are in the reciprocal axes of the conventional cell."], "caution": "Some of these results are doubtful; see the notes after them.", "structure": {"cell": {"a": 6.991, "c": 21.606}, "sites": [["Th", "18f", 0.0032, 0.3526, 0.4009], ["As", "6c", 0, 0, 0.1666], ["N", "18f", 0.0081, 0.3226, 0.6243]], "relaxed_in": "r²SCAN", "starting_structure": "a calculated one from the Alexandria database"}, "values": {"electron_mass_mₑ": 0.44, "electron_masses_by_direction_mₑ": {"in the ab plane": 0.43, "along c": 0.47}, "electron_density_of_states_mass_mₑ": 0.41, "effective_density_of_conduction_states_at_300_K_per_cm3": 6.5e+18, "conduction_bottom_at": "Γ", "distance_to_the_next_conduction_band_eV": 0.58, "hole_mass_mₑ": 1.8, "hole_masses_by_direction_mₑ": {"in the ab plane": 2.8, "along c": 1.0}, "hole_density_of_states_mass_mₑ": 6.0, "effective_density_of_valence_states_at_300_K_per_cm3": 3.7e+20, "valence_top_at": "near k = (0.25, −0.14, 0.39)", "distance_to_the_next_valence_band_eV": 0.0}, "ground_state": {"method": "r²SCAN", "program": "dft", "energy_above_hull_meV_per_atom": 3, "magnetic_order": "none"}, "notes_on_the_results": {"notes": ["The gap of these bands, 0.60 eV, is well under HSE06's with spin–orbit coupling, 1.00, so their edges may be other states than the real ones, or have other shapes.", "The remaining notes are on the crystal's structure and ground state.", "At its size, the gap in r²SCAN is typically 20 to 40% too narrow, by our tests, and can be under half the real one."]}, "run_times": {"this_property": ["r²SCAN single point with band energies, 6 runs (14 atoms, 81 k-points): from 10 s (bands at 35 k-points) to 57 s (bands at 259 k-points) on 16 vCPUs (Intel Xeon), summing to 3.2 min.", "r²SCAN single point with band energies (14 atoms, 81 k-points, bands at 1 k-point): 19 s on 4 vCPUs (Intel Xeon).", "BoltzTraP2, band interpolation and Boltzmann transport (14 atoms, 5 bands, 575 irreducible k-points): 21 s on 4 vCPUs (Intel Xeon).", "Together these used 54 vCPU-minutes."]}}